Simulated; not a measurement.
{"formula": "KTa3O6(TeO3)2", "space_group": "Pbcm", "property": "Bader charges", "method": {"name": "r²SCAN, with Bader's analysis of the density", "program": "our DFT code", "known_error": "In our tests on over 100 crystals, our DFT code's and VASP's mean charges of an element differed by 0.01 e in the median, and by about 0.3 e at most, in perchlorates, where our DFT code's match a calculation with all the electrons."}, "notes": ["A Bader charge is not an oxidation state: in a salt it's usually smaller, and in an alloy it also counts how the atoms share the space.", "Our own script averages the atoms' charges, and gives any maximum of the density on a bond between two like atoms of a non-metal or metalloid to those atoms.", "The values leave out spin–orbit coupling.", "The remaining notes are on the crystal's structure and ground state.", "In a wide-gap oxide of Ti, V, Nb, Ta, Mo or W, the gap in r²SCAN is typically 0 to 15% below the measured edge of absorption, by our tests."], "values": {"mean_charges_e": {"K": 0.9, "Ta": 3.06, "Te": 2.44, "O": -1.25}, "mean_basin_volumes_Å3": {"K": 20.1, "Ta": 9.1, "Te": 17.8, "O": 14.7}}, "structure": {"cell": {"a": 3.942, "b": 15.01, "c": 17.519}, "sites": [["K", "4d", 0.2217, 0.0717, 0.25], ["Ta", "4d", 0.2549, 0.794, 0.25], ["Ta", "8e", 0.2518, 0.65, 0.0695], ["Te", "8e", 0.3779, 0.0861, 0.5976], ["O", "4c", 0.7082, 0.25, 0], ["O", "4d", 0.2171, 0.3017, 0.25], ["O", "8e", 0.2181, 0.1451, 0.0673], ["O", "8e", 0.283, 0.5668, 0.5234], ["O", "8e", 0.2886, 0.6033, 0.6737], ["O", "8e", 0.2887, 0.7077, 0.1682], ["O", "8e", 0.297, 0.5314, 0.1295]], "relaxed_in": "r²SCAN", "starting_structure": "a calculated one from the Materials Project"}, "ground_state": {"method": "r²SCAN", "program": "our DFT code", "energy_above_hull_meV_per_atom": 0, "magnetic_order": "none"}, "run_times": {"this_property": ["Our DFT code, r²SCAN single point with Bader charges (72 atoms, 60 k-points): 40 s on 16 vCPUs (AMD EPYC)."]}}